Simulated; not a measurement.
{"formula": "YSbS3", "space_group": "P2_1/m", "property": "dielectric response", "method": {"name": "r²SCAN perturbation theory for the field, and r²SCAN+rVV10 finite displacements for the vibrations, at 0 K", "program": "dft", "known_error": "In our tests against measurements, in r²SCAN, electronic permittivities of main-group and closed-shell compounds were typically 4% too high (65 crystals), and static ones from 20 to 40 were 16% off (20, mostly measured at room temperature)."}, "notes": ["In our tests on crystals that have gaps under 1.5 eV and no Pb or Bi, the electronic permittivity was up to 40% off.", "The indices and the reflectance, at normal incidence, hold well below the gap and above the vibrations, and the polarisability is by Clausius and Mossotti's relation. A single permittivity is a mean over directions, and the single index and the reflectance follow from the mean electronic permittivity. The principal indices are listed lowest first, and the birefringence is their spread.", "Tensors have x along a and y in the plane of a and b, and a Born tensor is that of the atom at its site's listed position, with a row for each direction of the field. An element's sites are numbered in the structure's order.", "The listed frequencies are harmonic, at Γ and transverse, with each degenerate set given once. Stability away from Γ wasn't calculated.", "The values leave out spin–orbit coupling.", "The remaining notes are on the crystal's structure and ground state.", "Without spin–orbit coupling, a narrow gap in r²SCAN+rVV10 of a compound of Sb, Te, Hg or Tl can be too wide as well as too narrow."], "caution": "Some of these results are doubtful; see the notes after them.", "values": {"static_permittivity": 26.7, "electronic_permittivity": 9.18, "ionic_permittivity": 17.5, "refractive_index": 3.03, "principal_refractive_indices": [2.814, 3.075, 3.19], "birefringence": 0.376, "reflectance_below_the_gap": 0.254, "electronic_polarisability_Å3_per_formula_unit": 20.1, "static_permittivity_tensor": [[26.2, 0, 0.8], [0, 40.3, 0], [0.8, 0, 13.6]], "electronic_permittivity_tensor": [[9.45, 0, 0.13], [0, 10.2, 0], [0.13, 0, 7.93]], "born_charges_e": [{"site": "Y", "mean": 4.0, "tensor": [[4.4, 0, -0.09], [0, 3.74, 0], [-0.46, 0, 3.86]]}, {"site": "Sb", "mean": 4.3, "tensor": [[4.53, 0, 0.39], [0, 5.73, 0], [0.52, 0, 2.63]]}, {"site": "S1", "mean": -2.52, "tensor": [[-3.1, 0, -0.7], [0, -1.76, 0], [-0.43, 0, -2.7]]}, {"site": "S2", "mean": -2.39, "tensor": [[-2.2, 0, 0.2], [0, -4.02, 0], [0.31, 0, -0.95]]}, {"site": "S3", "mean": -3.39, "tensor": [[-3.63, 0, 0.2], [0, -3.7, 0], [0.07, 0, -2.85]]}], "infrared_active_frequencies_cm-1": [65, 101, 131, 181, 186, 195, 196, 234, 244, 266, 284, 300], "permittivity_that_each_adds": [4.83, 0.05, 2.4, 2.24, 1.38, 2.97, 1.07, 1.75, 0.01, 0.5, 0.19, 0.11], "other_optical_frequencies_cm-1": [65, 69, 92, 100, 123, 160, 182, 191, 218, 233, 238, 255, 263, 301, 340], "highest_polar_longitudinal_frequency_cm-1": 332}, "structure": {"cell": {"a": 7.529, "b": 3.992, "c": 7.664, "beta": 94.54}, "sites": [["Y", "2e", 0.0853, 0.25, 0.241], ["Sb", "2e", 0.4096, 0.25, 0.8234], ["S", "2e", 0.1298, 0.25, 0.6258], ["S", "2e", 0.462, 0.25, 0.3345], ["S", "2e", 0.8115, 0.25, 0.9727]], "relaxed_in": "r²SCAN+rVV10", "starting_structure": "a calculated one from the Alexandria database"}, "ground_state": {"method": "r²SCAN+rVV10", "program": "dft", "energy_above_hull_meV_per_atom": 32, "magnetic_order": "none"}, "notes_on_the_results": {"notes": ["The least direct gap is only 1.08 eV in r²SCAN+rVV10, whose gaps are usually too narrow, so the electronic permittivity and the figures that grow with it may be too large. In our tests r²SCAN's ε∞ was 7% above measurement in GaAs, but 29% in Cu₂O, whose band edge has d states.", "Of the 17.5 that the ions add to the mean permittivity, 4.83 comes from the vibration at 65 cm⁻¹ (kinetic energy 53% Sb, 31% Y and 16% S), 2.97 from that at 195 cm⁻¹ (65% S and 33% Y) and 2.40 from that at 131 cm⁻¹ (47% S and 44% Sb). The polar vibrations' mean frequency, weighted by what each adds and taken over inverse squares, is 106 cm⁻¹.", "The lowest optical vibration's kinetic energy is 53% Sb, 31% Y and 16% S, and the highest one's 91% S.", "The structure's symmetry forbids piezoelectricity.", "The remaining notes are on the crystal's structure and ground state.", "The crystal's relaxation moved far from the starting structure.", "The crystal's strongest bonds, judged by their lengths, formed layers before its relaxation, and now form a three-dimensional network."]}, "run_times": {"this_property": ["r²SCAN+rVV10 finite-difference Γ-point phonons with their ground state (10 atoms, 90 k-points): 67 s on 16 vCPUs (Intel Xeon).", "r²SCAN DFPT permittivity and Born charges with their ground state (10 atoms, 90 k-points, further k-points of its own for the field's response): 24 s on 16 vCPUs (AMD EPYC).", "Together these used 24 vCPU-minutes."]}}